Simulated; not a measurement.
{"formula": "CaPd5", "space_group": "P6/mmm", "property": "surface energy and work function", "of": {"face": "(1 0 -1 1)", "terminations": ["half a plane of Pd, with Pd at 0.53 Å and Pd at 1.06 Å beneath it as cut", "half a plane of Pd, with CaPd2 at 1.06 Å beneath it as cut"]}, "method": {"name": "r²SCAN on a slab", "program": "dft", "known_error": "In our r²SCAN tests, work functions were 0.2 eV too low on average and up to 0.7 (37 faces of 16 crystals), and five elements' mean surface energies within 21% of measurement; compounds' are untested."}, "notes": ["The surface stress is rough: in our test on one face of a metal, it went from 0.8 to 1.9 N/m with the mesh and the thickness.", "The cut leaves half of one plane on each side, and a face that ends in a whole plane can have very different values.", "The cut breaks 28.2 Pd–Pd (2.65 to 3.06 Å) and 25.2 Ca–Pd (3.06 to 3.45 Å) bonds per nm², for the two new faces together.", "The slab's two sides differ, so its energy and stress are their means, and any pair of numbers is in the order of the terminations.", "The slab is bare and stoichiometric. A learned potential (PET-OMat) chose its cut and starting positions, from which r²SCAN relaxed it, with its middle held. A reconstruction may have been missed, and no other thickness was tried."], "caution": "The crystal's structure or ground state is in some doubt; see the notes after the results.", "values": {"mean_surface_energy_J_per_m2": 1.48, "work_function_eV": [4.52, 4.26], "mean_tensile_surface_stress_averaged_over_directions_N_per_m": 1.3, "outer_atoms_move_out_from_slab_middle_A": [{"Pd": -0.25}, {"Pd": -0.17}]}, "structure": {"cell": {"a": 5.298, "c": 4.417}, "sites": [["Ca", "1a", 0, 0, 0], ["Pd", "2c", "1/3", "2/3", 0], ["Pd", "3g", 0.5, 0, 0.5]], "relaxed_in": "r²SCAN", "starting_structure": "a calculated one from the Materials Project", "slab": {"atoms": 60, "thickness_A": 15.9, "surface_cell": {"a": 5.3, "b": 12.74, "gamma": 90.0}}}, "ground_state": {"method": "r²SCAN", "program": "dft", "energy_above_hull_meV_per_atom": 8, "magnetic_order": "none"}, "notes_on_the_results": {"notes": ["Another cut of this face gives 1.48 J/m², as the mean of its two sides.", "Another cut of this face gives 1.49 J/m².", "The remaining notes are on the crystal's structure and ground state.", "Learned potentials relaxed some other structures of this formula and put them higher, and DFT didn't calculate them, so one may still be lower."]}, "run_times": {"this_property": ["The learned potential PET-OMat, first guess at the structure, which DFT may not use (6 atoms): 9 s on 4 vCPUs (AMD EPYC).", "The learned potential PET-OMat, screening and relaxations of candidate slabs, 3 runs (at most 112 atoms): from 44 s (1 face) to 5.9 min (12 faces) on 16 vCPUs, summing to 7.9 min.", "r²SCAN relaxation in a fixed cell (18 atoms, 63 k-points, cell with vacuum, 4 steps): 48 s on 4 vCPUs (AMD EPYC 9R45).", "r²SCAN relaxation in a fixed cell, 4 runs (cell with vacuum): from 21 s (24 atoms, 49 k-points, 5 steps) to 3.1 min (60 atoms, 21 k-points, 5 steps) on 16 vCPUs (AMD EPYC), summing to 6.3 min.", "r²SCAN single point, 4 runs: from 14 s (6 atoms, 1,815 k-points) to 2.5 min (18 atoms, 143 k-points, cell with vacuum) on 4 vCPUs, summing to 4.5 min.", "r²SCAN single point, 5 runs: from 23 s (24 atoms, 121 k-points, cell with vacuum) to 3.7 min (60 atoms, 55 k-points, cell with vacuum) on 16 vCPUs (AMD EPYC), summing to 9.3 min.", "Together these used 6.6 vCPU-hours.", "These runs were for 5 cuts of its faces together."]}}